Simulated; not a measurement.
{"formula": "Rb3BS3", "space_group": "P2_1/c", "property": "lattice thermal conductivity", "of": {"temperature_K": 600}, "method": {"name": "the phonons' Boltzmann equation with three-phonon, four-phonon and isotope scattering, and wave-like tunnelling between branches, on forces from r²SCAN+rVV10", "program": "The DFT code, phono3py 4.13 and FourPhonon 1.3, with our own scripts for the force constants", "known_error": "In our tests near 300 K, some in PBEsol, crystals that were too anharmonic for this method or had imaginary modes came out at 0.3 to 4 times the measured value."}, "notes": ["An element's sites are numbered in the order in which the structure lists them.", "Wavevectors q are in the reciprocal axes of the conventional cell.", "The remaining notes are on the crystal's structure and ground state.", "The gap in r²SCAN+rVV10 is typically 20 to 30% too narrow, by our tests."], "caution": "Some of these results are doubtful; see the notes after them.", "values": {"conductivity_W_per_m_K": null}, "structure": {"cell": {"a": 10.107, "b": 6.345, "c": 13.029, "beta": 103.33}, "sites": [["Rb", "4e", 0.0364, 0.222, 0.3588], ["Rb", "4e", 0.2574, 0.6494, 0.4931], ["Rb", "4e", 0.4009, 0.0619, 0.2996], ["B", "4e", 0.2331, 0.1199, 0.6274], ["S", "4e", 0.0827, 0.2136, 0.1179], ["S", "4e", 0.2814, 0.5735, 0.2349], ["S", "4e", 0.3409, 0.1536, 0.5334]], "relaxed_in": "r²SCAN+rVV10", "starting_structure": "a measured one from the Crystallography Open Database"}, "ground_state": {"method": "r²SCAN+rVV10", "program": "dft", "energy_above_hull_meV_per_atom": 0, "magnetic_order": "none"}, "notes_on_the_results": {"notes": ["The conductivity isn't settled, since at 600 K the calculated widths of its phonons are on average 15.1% of their frequencies, counting none as over 100%, and we trust this perturbation theory only up to 8%. Without four-phonon scattering, whose calculated rates are unsure once they are so high, the mean width would be 9.3%. The fitted force constants give no imaginary phonon.", "The solution itself came to 0.36 W/(m K), as a mean over directions. That and the figures below may be far off, and count as no values. In our tests, crystals that were too anharmonic mostly came out at 0.4 to 0.9 times their measured conductivities, but CuI at 4 times. The force constants were fitted to the forces in 70 randomly displaced supercells, with Born charges found by perturbation theory with r²SCAN.", "By direction, the solution came to 0.32 W/(m K) along a, 0.40 along b and 0.36 along c.", "The heat capacity is 1.37 MJ/(m³ K). In displacements as large as classical thermal motion's, the cubic forces are 28% of the harmonic ones. The strongest bonds set that figure, which says little of a loosely held atom. Over all the modes, most of which carry little heat, the phonons' widths are on average 15.1% of their frequencies, and would be 9.3% without four-phonon scattering. Four-phonon collisions make 25% of the scattering of those that carry the heat.", "Half of the heat is carried by phonons below 23 cm⁻¹, and nine tenths below 76, in a spectrum that reaches 831 and whose widest gap runs from 493 to 778. Half is carried by free paths of over 4.4 nm, in modes that hold 0.46% of the heat capacity. Half is carried by phonons that are faster than 1.6 km/s, and half by those that live longer than 2.4 ps. These medians follow whichever modes still carry the heat, so more scattering can raise them.", "By frequency, in steps of 10 cm⁻¹ from zero, the shares of the heat are 12, 28, 24, 11, 5, 4, 4, 3, 3 and 2%, with 5% above 100. By branch, counted from the lowest at each wavevector, the first 6 carry 23, 26, 20, 4, 4 and 1%, and the other 78 together 22%.", "These are the 8 modes with the largest shares of the heat on this mesh of 225 wavevectors, each with its number of equivalent wavevectors, its frequency, speed and lifetime, and their joint share: branch 2 at q = (0, 1/9, 0), ×2, 12 cm⁻¹, 2.1 km/s, 15 ps, 3.9%; branch 2 at q = (0, 0, 1/5), ×2, 10 cm⁻¹, 1.9 km/s, 20 ps, 3.9%; branch 3 at q = (0, 1/9, 1/5), ×4, 27 cm⁻¹, 3.4 km/s, 3.1 ps, 3.5%; branch 3 at q = (0, 1/9, 0), ×2, 21 cm⁻¹, 3.4 km/s, 4.8 ps, 3.5%; branch 1 at q = (0, 0, 1/5), ×2, 9 cm⁻¹, 1.9 km/s, 16 ps, 3.1%; branch 3 at q = (0, 0, 1/5), ×2, 19 cm⁻¹, 3.5 km/s, 4.5 ps, 3.0%; branch 1 at q = (1/5, 0, 0), ×2, 9 cm⁻¹, 1.6 km/s, 14 ps, 2.6%; branch 3 at q = (1/5, 0, 0), ×2, 18 cm⁻¹, 2.6 km/s, 4.9 ps, 2.4%. The modes nearest Γ also stand for the longer waves that the mesh misses, so their shares, and those of the lowest frequencies, depend on the mesh. The four-phonon rates are sampled at random, so the lifetime and share of a mode that is scattered mostly that way can be far off.", "It would be 13% higher without four-phonon scattering, the same with one isotope of each element, and the same by relaxation times, which treat every collision as resisting the flow. Tunnelling between modes gives 63% of it, or 0.23 W/(m K), which is left out of the shares of the heat above. Our own correction for the longest sound waves, which phono3py's mesh samples poorly, gives 7% of the conductivity. In grains of 100 nm, whose walls scatter every phonon, it is 0.35 W/(m K), or 97% as much. That includes 0.23 W/(m K) of tunnelling, which was calculated again with the walls' scattering added to the modes' widths. Of the heat in those grains, tunnelling aside, half is carried below 25 cm⁻¹ and nine tenths below 80, and the lowest three branches carry 66%. With tunnelling, the conductivity within such a grain is 0.31 W/(m K) along a, 0.39 along b and 0.35 along c. Tunnelling isn't calculated again for the mean values without four-phonon scattering and with one isotope of each element, but is held at 0.23 W/(m K).", "By the fitted force constants, the lowest optical mode at Γ is 34 cm⁻¹, moving the atoms mostly along a, with 82% of its kinetic energy on Rb (54% on Rb2 and 19% on Rb1) and 16% on S; and the lowest mode of the waves that double the cell, at q = (1/2, 0, 0), is 16 cm⁻¹, with 71% of its kinetic energy on Rb (30% on Rb1 and 30% on Rb2) and 26% on S (12% on S1). Under 40 cm⁻¹ the fit can be off by tens of cm⁻¹, and can hide a weak instability. A mode can be low because its atoms are heavy, so these shares needn't show which atom is held most loosely.", "At 600 K its phonons are strongly damped. Heat then also shifts their frequencies, which is left out, and can change the value by a third or more.", "A separate calculation of its harmonic spectrum, by frozen waves, found no imaginary mode at its own wavevectors.", "The remaining notes are on the crystal's structure and ground state.", "Learned potentials relaxed some other structures of this formula and put them higher, and DFT didn't calculate them, so one may still be lower."]}, "run_times": {"this_property": ["Drawing of randomly displaced supercells: 3 s on 4 vCPUs (Intel Xeon).", "r²SCAN+rVV10 single point, 74 runs: from 12 s (84 atoms, 3 k-points) to 82 s (140 atoms, 2×2×2 k-mesh) on 16 vCPUs, summing to 33 min.", "r²SCAN DFPT permittivity and Born charges with their ground state (28 atoms, 12 k-points, further k-points of its own for the field's response): 26 s on 16 vCPUs (AMD EPYC).", "phono3py and FourPhonon, phonon Boltzmann transport with three-phonon scattering and randomly sampled four-phonon processes, after a fit of force constants to given forces (28 atoms, 225 three-phonon q-points): 10 min on 16 vCPUs (Intel Xeon).", "Together these used 12 vCPU-hours."]}}